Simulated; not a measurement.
{"formula": "Sc4AsP2S", "space_group": "P2/m", "property": "plasma frequency and Fermi velocity", "method": {"name": "r²SCAN", "program": "The DFT code and BoltzTraP2 26.3.1", "known_error": "In our tests on 28 metals, its plasma frequencies missed the measured ones by 13% in the median and were mostly too high, most of all in the magnets Fe and FeSn, at 1.7 and 2.6 times the measured."}, "notes": ["BoltzTraP2 interpolated the bands from 950 irreducible k-points. The sums over the Fermi surface are at 300 K, without spin–orbit coupling. The plasma frequency is Drude's, unscreened. All electrons are taken to have one mean free path λ, which isn't calculated. Correlations that make electrons heavier are left out."], "structure": {"cell": {"a": 6.527, "b": 3.769, "c": 6.537, "beta": 109.42}, "sites": [["Sc", "2m", 0.2469, 0, 0.7414], ["Sc", "2n", 0.253, 0.5, 0.2576], ["As", "1a", 0, 0, 0], ["P", "1f", 0, 0.5, 0.5], ["P", "1g", 0.5, 0, 0.5], ["S", "1e", 0.5, 0.5, 0]], "relaxed_in": "r²SCAN", "starting_structure": "a calculated one from the Alexandria database"}, "values": {"plasma_frequency_eV": 3.99, "rms_fermi_velocity_1e5_m_per_s": 7.14, "resistivity_times_mean_free_path_1e-16_ohm_m2": 22.2, "lowest_plasma_frequency_eV": 3.93, "highest_plasma_frequency_eV": 4.03, "resistivity_times_mean_free_path_along_best_axis_1e-16_ohm_m2": 21.8, "resistivity_times_mean_free_path_along_worst_axis_1e-16_ohm_m2": 22.7}, "ground_state": {"method": "r²SCAN", "program": "dft", "energy_above_hull_meV_per_atom": 4, "magnetic_order": "none"}, "notes_on_the_results": {"notes": ["The plasma frequency is 4.03 eV along b, 4.02 at 10° from a and 3.93 at 10° from the normal to the ab plane, with a root mean square of 3.99. On their own k-mesh, these sums have 0.23 states per eV and atom at the Fermi level.", "The resistivity times λ is 21.8 × 10⁻¹⁶ Ω m² along b, 22.1 at 12° from the normal to the bc plane and 22.7 at 12° from c, with a harmonic mean of 22.2."]}, "run_times": {"this_property": ["r²SCAN single point with band energies, 5 runs (8 atoms, 288 k-points): from 8 s (bands at 134 k-points) to 17 s (bands at 950 k-points) on 16 vCPUs (AMD EPYC), summing to 56 s.", "BoltzTraP2, band interpolation and Boltzmann transport, 3 runs (8 atoms, 5 bands): from 5 s (134 irreducible k-points) to 7 s (950 irreducible k-points) on 4 vCPUs (AMD EPYC), summing to 17 s.", "Together these used 16 vCPU-minutes."]}}